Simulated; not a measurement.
{"formula": "Tl2SnI4", "space_group": "Cmmm", "property": "relaxed structure and formation energy", "method": {"name": "r²SCAN+rVV10", "program": "our DFT code"}, "notes": ["A learned potential took the relaxation's first steps, and DFT finished it. No distortion of lower symmetry was looked for, except any that an order of spins or orbitals brings, so the crystal may be unstable against one.", "The values with spin–orbit coupling rest on a further run, with no atom moved. All the others leave it out. In our tests on six compounds, our DFT code and VASP differed by 0.01 eV per atom on average in the coupling's effect on the formation energy.", "The hull is built from a list of measured and predicted phases of these elements, in the same method. Most of those were relaxed by a learned potential and then loosely by DFT, which in a few left the potential's cell as it was.", "Without spin–orbit coupling, which lowers free atoms of Tl, Pb, Bi and Po, the cohesive energy is too high.", "A label such as I1 counts that element's sites, in the structure's order.", "The formation energy is relative to hcp Tl, grey Sn and solid I₂.", "Our list of phases has no other structure of this formula, so none was compared.", "Without spin–orbit coupling, the gap in r²SCAN+rVV10 of a halide of Tl or Pb is typically about 10% too narrow.", "With spin–orbit coupling a gap in r²SCAN+rVV10 is usually too narrow, so it needn't be nearer the real one than the gap without."], "values": {"formation_energy_eV_per_atom": -0.597, "energy_above_hull_meV_per_atom": 50, "cohesive_energy_eV_per_atom": 2.6, "band_gap_eV": 2.11, "gap_is_direct": false, "least_direct_gap_eV": 2.13, "density_g_per_cm3": 5.34, "volume_Å3_per_atom": 45.94, "magnetic_order": "none", "formation_energy_with_spin_orbit_eV_per_atom": -0.541, "band_gap_with_spin_orbit_eV": 1.74, "least_direct_gap_with_spin_orbit_eV": 1.92, "dimensions_of_bonding": 3, "is_polar": false, "nearest_neighbours_Å": {"Sn–I": 3.21, "Tl–I": 3.44}, "neighbours": {"Tl": "6 I at 3.44 Å [TlI₆ octahedron, angles 83 to 97°]", "Sn": "6 I (2 at 3.21 and 4 at 3.22 Å) [SnI₆ octahedron]", "I1": "2 Sn at 3.22 Å and 2 Tl at 3.44 Å", "I2": "1 Sn at 3.21 Å and 4 Tl at 3.44 Å"}, "lowest_mixture_of_other_formulas": [{"formula": "Tl4SnI6", "space_group": "Pbam", "share_of_atoms": 0.524, "formation_energy_eV_per_atom": -0.679, "structure_is_from": "the Materials Project"}, {"formula": "TlSnI3", "space_group": "Cmcm", "share_of_atoms": 0.476, "formation_energy_eV_per_atom": -0.613, "structure_is_from": "the Materials Project"}], "energy_above_that_mixture_meV_per_atom": 50}, "structure": {"cell": {"a": 10.121, "b": 13.722, "c": 4.631}, "sites": [["Tl", "4e", 0.25, 0.25, 0], ["Sn", "2c", 0.5, 0, 0.5], ["I", "4g", 0.2791, 0, 0], ["I", "4j", 0, 0.2661, 0.5]], "relaxed_in": "r²SCAN+rVV10", "before_relaxation": {"source": "a calculated one from the Alexandria database", "space_group": "Cmmm", "cell": {"a": 10.306, "b": 14.039, "c": 4.745}, "sites": [["Tl", "4e", 0.25, 0.25, 0], ["Sn", "2c", 0.5, 0, 0.5], ["I", "4g", 0.2847, 0, 0], ["I", "4j", 0, 0.2693, 0.5]]}}, "notes_on_the_results": {"notes": ["Through its 6 I, Tl shares edges with 4 Tl and 4 Sn, and corners with 6 Tl (Tl–I–Tl 170 to 173°). Through its 6 I, Sn shares edges with 8 Tl and 2 Sn.", "The relaxed crystal is itself among the listed phases, one from Alexandria.", "No moments survive from a start with parallel spins.", "The band gap is indirect, from Γ to the zone-boundary point k = (0, 1, 0.5). The least direct gap lies at Γ. Here k is in the reciprocal axes of the conventional cell."], "on_the_method": {"known_error": "On compounds with a large volume per atom in our tests, it missed measured formation enthalpies by 0.06 eV per atom and volumes by 1.7% on average. Its competing phases and elements may have used any of our builds. Put on one zero, their energies agreed within 0.13 meV per atom in nine of ten, but about one magnetic run in fifty ended in another state."}}, "run_times": {"relaxation_and_ground_state": ["The learned potential PET-MAD, first guess at the structure, which DFT may not use (7 atoms): 12 s on 4 vCPUs (AMD EPYC).", "Our DFT code, r²SCAN+rVV10 single point, 2 runs (7 atoms): 6 s (24 k-points) and 21 s (32 k-points, spin-polarised) on 4 vCPUs.", "Our DFT code, r²SCAN+rVV10 relaxation (7 atoms, 32 k-points, 6 steps): 22 s on 4 vCPUs (Intel Xeon).", "Our DFT code, r²SCAN+rVV10 relaxation (7 atoms, 120 k-points, 5 steps): 10 s on 16 vCPUs (AMD EPYC).", "Our DFT code, r²SCAN+rVV10 single point with band energies, 2 runs (7 atoms, 32 k-points): 10 s (bands at 20 k-points) and 16 s (bands at 58 k-points) on 4 vCPUs (AMD EPYC).", "Our DFT code, r²SCAN+rVV10+SOC single point with band energies, 2 runs (7 atoms, 24 k-points): 7 s (bands at 9 k-points) and 10 s (with a search for the band edges over many further k-points) on 16 vCPUs.", "Together these used 13 vCPU-minutes."]}}